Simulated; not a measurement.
{"formula": "AlP", "crystal": "AlP", "space_group": "F-43m", "property": "how much a point defect lowers the lattice thermal conductivity", "of": {"defect": "Zr on Al's site", "site": "4a (0, 0, 0)", "charge": 1, "unpaired_electrons": 0, "guest's_distance_from_that_site_in_r²SCAN_Å": 0.01, "masses_amu": {"Zr": 91.2, "Al": 27.0}, "1e20_per_cm3_as_percent_of_the_atoms": 0.2}, "series": ["Defects on Al's site in AlP, at a charge of +1, as scatterers of heat", "Zr on Al's site in AlP, at each charge, as a scatterer of heat", "Zr on Al's site in different crystals, at a charge of +1, as a scatterer of heat"], "method": {"programs": "VASP 6.6.1 for the forces, phono3py 4.13 for three-phonon scattering and the Boltzmann equation, FourPhonon 1.3 for four-phonon scattering, and our own scripts for the sum over the three lowest branches, isotope scattering (by Tamura's formula), relaxations, force constants and T-matrix", "steps": ["The defect's spin and starting structure were taken from a separate search of ours in VASP, among several structures. By that search's energies in r²SCAN, set against HSE06's band edges, this is its stable charge for Fermi levels from 0 to 1.7 eV above the valence-band top, in a gap of 2.28 eV.", "It was relaxed in r²SCAN in supercells of 64 and 216 sites, and from r²SCAN's structure in HSE06 and in PBEsol in 64, each at that method's own lattice constants, in a uniform background charge. Since one k-point can distort a defect in the small supercell, r²SCAN relaxed it there with 4 symmetric ones, and the force that one alone then leaves was taken out of the other two methods' relaxations. Its distances and stretching constants are given for the large supercell in r²SCAN, and for the small one in the other two.", "In each of those, force constants were calculated for the guest and its first neighbours, and for any far-moved or spin-bearing atoms and their neighbours, by moves of ±0.02 Å, with symmetry used for equivalent atoms. In r²SCAN's small supercell that was done for the nearest 17 atoms, out to about the second neighbours, and every method takes the outer ones' part from there. HSE06 and PBEsol take the change from the small supercell to the large one from r²SCAN. Further out, to about 11 Å, the change in the force constants comes from the defect's strain and the pure crystal's third-order constants.", "Each phonon's rate of scattering is the T-matrix's, which holds to all orders for one defect in an endless crystal (after Mingo and others, 2010). It's averaged over the defect's orientations, multiplied by the concentration, and added to the phonon's other rates. A rate that is given for a frequency is a weighted mean over the phonons within about 12% of it, each scaled to it as the fourth power (or within about 20% and as the square, for the pure crystal's). So near a sharp resonance it can be far from the rate at that very frequency. Mass and bonds interfere, so their separate parts don't add up to the whole. A resonance here is a frequency at which one scattering channel's phase shift rises through an odd multiple of π/2, where that channel scatters as strongly as it can. It may be sharp or very broad, and is counted only if the shift goes on by at least 0.1π before it falls back. The shifts are found with the crystal's spectrum smoothed over about 0.2% of its highest frequency, so a resonance that needs a sharper feature of that spectrum, such as a flat band's edge, isn't counted. In 200 tests on coarser grids of frequencies and wavevectors, 96% gave the same result within 3%. In the others the lowest resonance moved by up to 60%, or was found on only one grid.", "The pure crystal was relaxed in each method, at 0 K and with no thermal expansion. HSE06's was relaxed in r²SCAN with the hybrid's change in the forces and stress added, as found in a supercell of 64 atoms.", "Its harmonic force constants come from moving each atom by ±0.02 Å, in r²SCAN in a supercell of 216 atoms. HSE06's and PBEsol's are those, plus the method's own difference from r²SCAN in 64 atoms. Each supercell has one k-point, away from Γ, and a cutoff of 420 eV. The dipoles' long-range part has VASP's Born charges in PBEsol, and the electronic permittivity in r²SCAN from our DFT code. It's multiplied by 1.00 in HSE06 and 0.90 in PBEsol, as fitted to their distant force constants.", "Its third- and fourth-order constants were fitted to the forces in small, randomly shaken supercells, in r²SCAN and in PBEsol. HSE06 has no fit of its own. It takes r²SCAN's, with the third order multiplied by 1.00, the ratio of the two methods' cubic forces in one shaken supercell.", "The conductivity is the lattice's alone, with three-phonon, four-phonon and natural isotope scattering, and is a mean over directions unless one is named. Relaxation times were summed over a mesh of 29,791 wavevectors, except in the three lowest branches, which our own script summed over 6,000 distinct ones that crowd towards Γ. There the three- and four-phonon rates are interpolated, with the three-phonon ones near Γ calculated on meshes two and four times as fine. For longer waves than were calculated, both are taken to fall as the square of the frequency. What the full solution of the Boltzmann equation adds to the relaxation times' result was taken from a mesh of 9,261 wavevectors, and the tunnelling between branches was added."], "known_error": "This method missed our pass mark against measurements at 300 K. For 11 impurities that give few free carriers, r²SCAN's added thermal resistivity is typically off by a factor of 1.6, either way, where the mark was 1.5. The worst three are off by 2.5 to 3, and the conductivity itself typically by 22%. Of 21 pairs of their samples that differ clearly, 15 are in the right order. A twelfth impurity gave no result. It's much worse for dopants that give free carriers. For five in Si, 3C-SiC and GaN, the measured added resistivity is typically four times r²SCAN's, and can be far more, probably because the carriers' own scattering is left out. So these values aren't those of a crystal with that many free carriers. The change in the force constants is cut off beyond the nearest atoms, in every method alike. Against r²SCAN's own forces for a frozen sound wave, on ten dopants, that put the bonds' part of the scattering off by about 10% in the middle of the acoustic band, and by a typical factor of 1.5 (2.7 at worst) at the lowest frequencies tested, either way. Against published calculations of 12 defects, r²SCAN's added resistivity is within 40% for nine. For three shallow dopants it's about two to four times smaller than theirs, which we haven't explained."}, "results": {"r²SCAN": {"mean_conductivity_at_300_K_without_free_carriers_W_per_m_K": {"pure": 107, "1e17 per cm³": 107, "1e18 per cm³": 103, "1e19 per cm³": 84.0, "1e20 per cm³": 44.9, "1e21 per cm³": 16.2}, "defects_per_cm3_that_lower_it_by": {"a tenth": 3e+18, "half": 6.1e+19}, "with_1e20_defects_per_cm3": {"fall_at_300_K_percent": 58, "added_thermal_resistivity_at_300_K_m_K_per_kW": 13, "conductivity_at_300_K_with_part_of_the_scattering_W_per_m_K": {"the change of mass alone": 55.2, "the change of the bonds alone": 60.0}, "other_conductivities_W_per_m_K": {"at 200 K": {"pure": 195, "with_defects": 62.2}, "at 400 K": {"pure": 73.8, "with_defects": 35.9}, "at 600 K": {"pure": 44.3, "with_defects": 25.8}, "with boundaries that limit free paths to 20 nm, at 300 K": {"pure": 14.5, "with_defects": 10.6}, "with boundaries that limit free paths to 100 nm, at 300 K": {"pure": 37.5, "with_defects": 20.1}, "with boundaries that limit free paths to 1000 nm, at 300 K": {"pure": 76.3, "with_defects": 30.6}}, "below_which_half_of_the_heat_is_carried_by_relaxation_times_at_300_K": {"frequency_THz": {"pure": 3.4}, "free_path_nm": {"pure": 190}}, "mean_scattering_rates_of_phonons_at_300_K_per_ns": {"1 THz": {"by_the_defects": 0.51, "by_their_mass_alone": 0.22, "by_their_bonds_alone": 0.23, "in_the_pure_crystal": 2.7}, "1.5 THz": {"by_the_defects": 4.0, "by_their_mass_alone": 1.5, "by_their_bonds_alone": 1.3, "in_the_pure_crystal": 5.5}, "2 THz": {"by_the_defects": 34, "by_their_mass_alone": 8.2, "by_their_bonds_alone": 5.2, "in_the_pure_crystal": 6.9}, "3 THz": {"by_the_defects": 170, "by_their_mass_alone": 170, "by_their_bonds_alone": 64, "in_the_pure_crystal": 25}, "4 THz": {"by_the_defects": 110, "by_their_mass_alone": 76, "by_their_bonds_alone": 100, "in_the_pure_crystal": 40}, "6 THz": {"by_the_defects": 77, "by_their_mass_alone": 48, "by_their_bonds_alone": 49, "in_the_pure_crystal": 56}}}, "lowest_resonance": {"frequency_THz": 2.6}, "the_guest's_neighbours": [{"to": "4 P", "distance_Å": 2.51, "stretching_constant_eV_per_Å2": 8.9}], "Al's_neighbours_in_the_pure_crystal": [{"to": "4 P", "distance_Å": 2.37, "stretching_constant_eV_per_Å2": 6.3}], "principal_stiffnesses_against_moving_that_atom_alone_eV_per_Å2": {"Zr": [14.2, 14.2, 14.2], "Al in the pure crystal": [11.3, 11.3, 11.3]}}, "HSE06": {"mean_conductivity_at_300_K_without_free_carriers_W_per_m_K": {"pure": 107, "1e17 per cm³": 106, "1e18 per cm³": 102, "1e19 per cm³": 82.8, "1e20 per cm³": 44.8, "1e21 per cm³": 16.3}, "defects_per_cm3_that_lower_it_by": {"a tenth": 2.7e+18, "half": 6.1e+19}, "with_1e20_defects_per_cm3": {"fall_at_300_K_percent": 58, "added_thermal_resistivity_at_300_K_m_K_per_kW": 13, "conductivity_at_300_K_with_part_of_the_scattering_W_per_m_K": {"the change of mass alone": 55.1, "the change of the bonds alone": 59.6}, "other_conductivities_W_per_m_K": {"at 200 K": {"pure": 194, "with_defects": 62.2}, "at 400 K": {"pure": 73.2, "with_defects": 35.8}, "at 600 K": {"pure": 44.3, "with_defects": 25.7}, "with boundaries that limit free paths to 20 nm, at 300 K": {"pure": 14.3, "with_defects": 10.5}, "with boundaries that limit free paths to 100 nm, at 300 K": {"pure": 36.7, "with_defects": 19.8}, "with boundaries that limit free paths to 1000 nm, at 300 K": {"pure": 75.0, "with_defects": 30.3}}, "below_which_half_of_the_heat_is_carried_by_relaxation_times_at_300_K": {"frequency_THz": {"pure": 3.2}, "free_path_nm": {"pure": 220}}, "mean_scattering_rates_of_phonons_at_300_K_per_ns": {"1 THz": {"by_the_defects": 0.53, "by_their_mass_alone": 0.22, "by_their_bonds_alone": 0.25, "in_the_pure_crystal": 2.7}, "1.5 THz": {"by_the_defects": 4.2, "by_their_mass_alone": 1.6, "by_their_bonds_alone": 1.4, "in_the_pure_crystal": 5.5}, "2 THz": {"by_the_defects": 38, "by_their_mass_alone": 8.6, "by_their_bonds_alone": 5.6, "in_the_pure_crystal": 6.8}, "3 THz": {"by_the_defects": 150, "by_their_mass_alone": 170, "by_their_bonds_alone": 74, "in_the_pure_crystal": 24}, "4 THz": {"by_the_defects": 100, "by_their_mass_alone": 72, "by_their_bonds_alone": 99, "in_the_pure_crystal": 42}, "6 THz": {"by_the_defects": 76, "by_their_mass_alone": 47, "by_their_bonds_alone": 48, "in_the_pure_crystal": 55}}}, "lowest_resonance": {"frequency_THz": 2.5}, "the_guest's_neighbours": [{"to": "4 P", "distance_Å": 2.51, "stretching_constant_eV_per_Å2": 9.1}], "Al's_neighbours_in_the_pure_crystal": [{"to": "4 P", "distance_Å": 2.37, "stretching_constant_eV_per_Å2": 6.5}], "principal_stiffnesses_against_moving_that_atom_alone_eV_per_Å2": {"Zr": [14.3, 14.3, 14.3], "Al in the pure crystal": [11.4, 11.4, 11.4]}}, "PBEsol": {"mean_conductivity_at_300_K_without_free_carriers_W_per_m_K": {"pure": 84.3, "1e17 per cm³": 83.7, "1e18 per cm³": 79.9, "1e19 per cm³": 64.7, "1e20 per cm³": 37.4, "1e21 per cm³": 14.5}, "defects_per_cm3_that_lower_it_by": {"a tenth": 2.4e+18, "half": 6.9e+19}, "with_1e20_defects_per_cm3": {"fall_at_300_K_percent": 56, "added_thermal_resistivity_at_300_K_m_K_per_kW": 15, "conductivity_at_300_K_with_part_of_the_scattering_W_per_m_K": {"the change of mass alone": 46.8, "the change of the bonds alone": 47.3}, "other_conductivities_W_per_m_K": {"at 200 K": {"pure": 153, "with_defects": 52.9}, "at 400 K": {"pure": 57.6, "with_defects": 29.3}, "at 600 K": {"pure": 34.6, "with_defects": 20.6}, "with boundaries that limit free paths to 20 nm, at 300 K": {"pure": 12.0, "with_defects": 8.95}, "with boundaries that limit free paths to 100 nm, at 300 K": {"pure": 28.6, "with_defects": 16.3}, "with boundaries that limit free paths to 1000 nm, at 300 K": {"pure": 57.2, "with_defects": 24.6}}, "below_which_half_of_the_heat_is_carried_by_relaxation_times_at_300_K": {"frequency_THz": {"pure": 2.6}, "free_path_nm": {"pure": 310}}, "mean_scattering_rates_of_phonons_at_300_K_per_ns": {"1 THz": {"by_the_defects": 0.79, "by_their_mass_alone": 0.29, "by_their_bonds_alone": 0.4, "in_the_pure_crystal": 3.0}, "1.5 THz": {"by_the_defects": 7.3, "by_their_mass_alone": 2.2, "by_their_bonds_alone": 2.5, "in_the_pure_crystal": 6.0}, "2 THz": {"by_the_defects": 120, "by_their_mass_alone": 14, "by_their_bonds_alone": 11, "in_the_pure_crystal": 7.8}, "3 THz": {"by_the_defects": 120, "by_their_mass_alone": 120, "by_their_bonds_alone": 140, "in_the_pure_crystal": 37}, "4 THz": {"by_the_defects": 91, "by_their_mass_alone": 47, "by_their_bonds_alone": 84, "in_the_pure_crystal": 71}, "6 THz": {"by_the_defects": 59, "by_their_mass_alone": 34, "by_their_bonds_alone": 46, "in_the_pure_crystal": 87}}}, "lowest_resonance": {"frequency_THz": 2.3}, "the_guest's_neighbours": [{"to": "4 P", "distance_Å": 2.5, "stretching_constant_eV_per_Å2": 8.8}], "Al's_neighbours_in_the_pure_crystal": [{"to": "4 P", "distance_Å": 2.37, "stretching_constant_eV_per_Å2": 6.3}], "principal_stiffnesses_against_moving_that_atom_alone_eV_per_Å2": {"Zr": [13.7, 13.7, 13.7], "Al in the pure crystal": [10.8, 10.8, 10.8]}}}, "agreement": "At 300 K, 1e20 of these defects per cm³ lower the mean conductivity by 58% in r²SCAN, 58% in HSE06 and 56% in PBEsol. So the methods agree closely on the added resistivity, whose largest value is 1.15 times the smallest. Beside that of the Al that it replaces, the guest's mean stiffness is 26% higher in r²SCAN, 26% higher in HSE06 and 27% higher in PBEsol. In every method the changes of mass and of the bonds scatter about equally. The lowest resonance is at 2.6 THz in r²SCAN, 2.5 THz in HSE06 and 2.3 THz in PBEsol.", "structure": {"host": {"cell_in_Å": {"r²SCAN": {"a": 5.473}, "HSE06": {"a": 5.47}, "PBEsol": {"a": 5.471}}, "sites_in_r²SCAN": [["Al", "4a", 0.0, 0.0, 0.0], ["P", "4c", 0.25, 0.25, 0.25]], "starting_structure": "a measured one from the Crystallography Open Database"}, "the_guest's_place_in_r²SCAN_as_fractions_of_the_cell": [0.001, 0.001, 0.999], "nearby_atoms_in_r²SCAN_in_Å_from_the_guest_with_x_along_a_and_y_in_the_plane_of_a_and_b": [["Zr", 0.0, 0.0, 0.0], ["P", 1.45, 1.45, 1.46], ["P", -1.45, -1.45, 1.45], ["P", -1.46, 1.45, -1.45], ["P", 1.45, -1.46, -1.45], ["Al", 2.78, 2.78, -0.02], ["Al", -2.79, -0.03, -2.78], ["Al", 0.02, 2.78, -2.78], ["Al", 2.78, -0.03, 2.79], ["Al", 2.78, -2.79, 0.03], ["Al", -0.03, -2.79, -2.78], ["Al", 2.78, 0.02, -2.78], ["Al", -2.79, 2.78, 0.03], ["Al", -0.03, 2.78, 2.79], ["Al", -2.78, -2.78, -0.02], ["Al", 0.02, -2.78, 2.78], ["Al", -2.78, 0.02, 2.78]]}, "notes": {"on all the methods": ["These values are for this defect alone, spread at random, with no clusters or precipitates. The higher concentrations may be far more than the crystal can dissolve.", "A charged defect comes with free carriers or with other defects that balance its charge, and their own scattering is left out, as is any heat that carriers conduct. For a shallow dopant, the free carriers can scatter more than the dopant does.", "The charge's pull on the ions is included only within the supercell. In 16 tests in r²SCAN, carrying it on to 11 Å by Coulomb's law typically raised the added resistivity by about 10% (from −4 to +21%), so it's probably a little low here, unless other charges screen that pull. The rates at the lowest frequencies typically rose by half, and at most nearly threefold, while some others fell. In 56 more tests it moved the lowest resonance by over 10% in about a tenth, and at most by a factor of two.", "Spin–orbit coupling is left out.", "In r²SCAN, the added resistivity at 1e20 per cm³ changes by 0.15% without the finest mesh of wavevectors, by relaxation times, and by under 0.1% if the second neighbours' own force constants come from the strain alone.", "In the small supercell, one k-point leaves a force of up to 0.11 eV/Å in r²SCAN on the structure that was relaxed with several. So the defect feels its periodic images strongly there, and the other methods' differences from r²SCAN are less sure.", "The pure crystal's own force constants and scattering rates were calculated once beforehand, in 86 core-hours, which the runs below leave out.", "VASP prints its BRMIX warning once in a charged cell's first, rough run, since that starts from neutral atoms' density. That one is harmless."], "on PBEsol": ["Left free, it lost some of the symmetry of r²SCAN's structure in the small supercell, but gained under 1 meV by that. The single k-point lacks that symmetry too and is the likely cause, so it was relaxed again with the symmetry held, and that is the structure used."]}, "run_times": ["r²SCAN relaxation in VASP, 2 runs (64 to 216 atoms): 442 to 737 s each on 32 vCPUs (AMD EPYC).", "r²SCAN relaxation in VASP (64 atoms): 45 s on 16 vCPUs (Intel Xeon).", "r²SCAN force constants in VASP (64 atoms): 448 s on 16 vCPUs (Intel Xeon).", "the change in the force constants, and the supercell's stability, 4 runs: 1 to 2 s each on 4 vCPUs (AMD EPYC, Intel Xeon).", "r²SCAN force constants in VASP, 2 runs (216 atoms): 1,052 to 1,070 s each on 32 vCPUs (Intel Xeon).", "the T-matrix, and the Boltzmann equation in phono3py, 3 runs: 289 to 1,192 s each on 16 vCPUs (AMD EPYC).", "the scattering's phase shifts, for any resonances, 3 runs: 78 to 80 s each on 16 vCPUs (AMD EPYC, Intel Xeon).", "HSE06 relaxation in VASP (64 atoms): 227 s on 16 vCPUs (AMD EPYC).", "HSE06 force constants in VASP (64 atoms): 1,017 s on 16 vCPUs (AMD EPYC).", "PBEsol relaxation in VASP, 2 runs (64 atoms): 42 to 97 s each on 16 vCPUs (AMD EPYC).", "PBEsol force constants in VASP (64 atoms): 190 s on 16 vCPUs (AMD EPYC)."]}